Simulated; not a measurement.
{"formula": "Ba4B8TeO19", "space_group": "Cc", "property": "spin–orbit splittings at the band edges", "method": {"name": "r²SCAN with spin–orbit coupling", "program": "dft", "known_error": "In our tests on 11 semiconductors with no atom heavier than tellurium, r²SCAN's split-off energies were typically 5% under the measured ones (in Carrier and Wei, arXiv:cond-mat/0403409), while its gaps are usually too narrow, and its spin splittings have had only one test against measurement (Sakano et al., arXiv:1205.3005)."}, "notes": ["The bands, and so the gap, were made self-consistent with spin–orbit coupling, with no atom moved.", "Coordinates of k are in the reciprocal axes of the conventional cell.", "The remaining notes are on the crystal's structure and ground state.", "The gap in r²SCAN is typically 20 to 30% too narrow, by our tests."], "values": {"r²SCAN_gap_without_the_coupling_eV": 4.46, "r²SCAN_gap_with_the_coupling_eV": 4.47, "valence_top_at": "near k = (1, 0.22, 0)", "conduction_bottom_at": "Γ", "valence_spin_splitting_meV": 2, "conduction_spin_splitting_meV": 0, "conduction_spin_splitting_coefficient_α_eV_Å": "under 0.05"}, "structure": {"cell": {"a": 11.514, "b": 6.673, "c": 19.795, "beta": 105.73}, "sites": [["Ba", "4a", 0, 0.1006, 0], ["Ba", "4a", 0.1275, 0.3524, 0.2107], ["Ba", "4a", 0.2408, 0.2329, 0.8971], ["Ba", "4a", 0.2794, 0.1438, 0.6868], ["B", "4a", 0.0069, 0.4552, 0.3603], ["B", "4a", 0.0638, 0.3862, 0.536], ["B", "4a", 0.1826, 0.2103, 0.3809], ["B", "4a", 0.248, 0.396, 0.0685], ["B", "4a", 0.2585, 0.2601, 0.5142], ["B", "4a", 0.3661, 0.2494, 0.3272], ["B", "4a", 0.3681, 0.0703, 0.0684], ["B", "4a", 0.4656, 0.4048, 0.8293], ["Te", "4a", 0.4668, 0.351, 0.1983], ["O", "4a", 0.0496, 0.0052, 0.6439], ["O", "4a", 0.0835, 0.064, 0.3758], ["O", "4a", 0.1108, 0.2639, 0.753], ["O", "4a", 0.115, 0.4339, 0.0623], ["O", "4a", 0.1265, 0.415, 0.3686], ["O", "4a", 0.1351, 0.2332, 0.5246], ["O", "4a", 0.2487, 0.1664, 0.3279], ["O", "4a", 0.2552, 0.1831, 0.0526], ["O", "4a", 0.2681, 0.1897, 0.4478], ["O", "4a", 0.2865, 0.4777, 0.5198], ["O", "4a", 0.3071, 0.4475, 0.1434], ["O", "4a", 0.3486, 0.1459, 0.5678], ["O", "4a", 0.369, 0.213, 0.2524], ["O", "4a", 0.3753, 0.4631, 0.3444], ["O", "4a", 0.4226, 0.1932, 0.837], ["O", "4a", 0.4419, 0.1454, 0.0216], ["O", "4a", 0.4413, 0.105, 0.1432], ["O", "4a", 0.4662, 0.408, 0.7536], ["O", "4a", 0.4739, 0.1445, 0.3745]], "relaxed_in": "r²SCAN", "starting_structure": "a calculated one from the Open Quantum Materials Database"}, "ground_state": {"method": "r²SCAN", "program": "dft", "energy_above_hull_meV_per_atom": 0, "magnetic_order": "none"}, "notes_on_the_results": {"notes": ["Without the coupling, neither edge is a threefold level that lies clear of the other bands, so no split-off energy is given.", "Spins at the valence edge: the band's two branches lie 1.9 meV apart. The edge is a valley away from the k-points at which time reversal makes them meet, so it has no linear coefficient.", "Spins at the conduction edge: the band's two branches lie within 1 meV of each other. Near Γ they have no splitting that is linear in k, or one with a coefficient under 0.05 eV Å."]}, "run_times": {"this_property": ["r²SCAN+SOC single point with band energies (64 atoms, 15 k-points, with a search for the band edges over many further k-points): 5.5 min on 16 vCPUs (AMD EPYC)."]}}